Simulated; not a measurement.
{"material": "Pd₂Ga on 4H-SiC(0001)", "family": "contacts to silicon carbide", "design": {"semiconductor": "4H-SiC", "face": "(0001)", "contact": "Pd2Ga"}, "name": "Pd₂Ga on 4H-SiC(0001)", "semiconductor": "4H-SiC", "semiconductor_face": "(0001)", "contact": "Pd2Ga", "contact_structure": "relaxed from COD 8102983", "contact_space_group": "Pnma", "spin": "none, so any magnetic order is left out", "terminating_element": null, "segregated_element": null, "method": "Periodic cells of alternating semiconductor and contact, each with two interfaces and its own orientation of the contact, which takes the strain. The learned potential PET-MAD chose each cell's endings and arrangement. Our DFT code then relaxed all but the semiconductor's middle in r²SCAN (PAW, 480 eV). A barrier joins r²SCAN's Fermi level to the bulk's HSE06 band edges through the electrostatic potential in that middle, with spin–orbit coupling in the valence edge. It is the named face's, and the interface energy is the mean of that face's and the opposite one's. The interface energy is against the bulk semiconductor and the strained contact, whose strain energy is the learned potential's, at the chemical potentials given, which are in the middle of any range that is left free, and against the pure element for any added atoms. That with no reservoir has each cell at the potentials that favour it least, of those that the two crystals allow. A relaxation has settled once its forces are under 0.12 eV/Å and the next step promises under 0.03 eV, or once they are under 0.35 eV/Å and two steps have gained under 0.03 eV.", "check_against_measurements": {"summary": "This method failed its comparison with measurements on such contacts. Against 8 published barriers of cleanly laid or reacted contacts on bare 6H-SiC, it was 0.39 eV off (root mean square), and 0.18 eV too high on average. Seven more, on oxygen-covered 3C-SiC, were 0.71 eV too low. Over all 15, the difference between two contacts was 0.51 eV off, which is worse than the 0.41 eV of predicting none, and had the right sign in only 12 of 23 pairs that differ by 0.2 eV or more. Most compounds, and interface energies, are unchecked. The calculated gaps are 0.11 to 0.14 eV under the measured ones in Hara's thesis (Kyoto University). So these values are this method's, and aren't known to be a real contact's.", "properties": {}}, "notes": ["on this polar face the barrier is rough, as the potential's slope in the semiconductor's middle is followed in a straight line to the face", "every interface is clean and at 0 K; the search lets the outer 3 to 4 Å of each crystal mix, which for a reactive metal can take up most or all of the contact, as that may be only 11 Å thick", "the search is short and can miss the lowest arrangement, and the barriers have no image lowering or band bending", "the k-mesh is shifted to leave out the zone's centre, so states at a band's very edge aren't sampled; a negative barrier means that the Fermi level lies in the band, and its size is rough", "VASP supplied the band edges' small steps from the k-mesh to the true extrema, and the spin–orbit shift", "the search could add or remove outer atoms, so the element that meets the contact needn't be the one that usually ends this face"], "electron_barrier_eV": 1.45, "hole_barrier_eV": 1.69, "hse06_band_gap_eV": 3.14, "interface_energy_J_per_m2": 1.56, "interface_energy_with_no_reservoir_J_per_m2": 2.27, "values_are": "means over the cells", "cells_without_a_result": 0, "barrier_standard_error_eV": 0.19, "barrier_standard_error_is": "from the 0.27 eV by which such a contact's cells usually scatter", "chemical_potentials_against_the_elements_eV": {"Si": -0.36, "C": -0.36, "Pd": -0.49, "Ga": -0.98}, "cells": [{"contact_face": "(001)", "contact_strains_percent": [1.2, -3.9], "area_angstrom2": 65.5, "formula": "C72Ga24Pd54Si81", "electron_barrier_eV": 1.49, "hole_barrier_eV": 1.64, "interface_energy_J_per_m2": 1.59, "rough_electron_barrier_at_the_opposite_face_eV": 1.24, "k_mesh": [6, 2, 1], "largest_force_eV_per_angstrom": 0.062, "relaxation_settled": true, "thickest_mixed_layer_angstrom": 0.3, "contact_atoms": 78, "contact_atoms_over_3.6_angstrom_from_the_semiconductors": 54, "structure_from_the_learned_potential": {"lattice_angstrom": [[0.0, 5.327, 0.0], [-12.303, 0.0, 0.0], [-4.596, -2.192, 42.575]], "species": ["Ga", "Ga", "Ga", "Pd", "Pd", "Pd", "Pd", "Pd", "Pd", "Ga", "Ga", "Ga", "Pd", "Pd", "Pd", "Pd", "Pd", "Pd", "Pd", "Si", "Si", "Si", "Si", "Si", "Si", "Si", "Si", "C", "C", "C", "C", "C", "C", "C", "C", "Si", "Si", "Si", "Si", "Si", "Si", "Si", "Si", "C", "C", "C", "C", "C", "C", "C", "C", "Si", "Si", "Si", "Si", "Si", "Si", "Si", "Si", "C", "C", "C", "C", "C", "C", "C", "C", "Si", "Si", "Si", "Si", "Si", "Si", "Si", "Si", "C", "C", "C", "C", "C", "C", "C", "C", "Si", "Si", "Si", "Si", "Si", "Si", "Si", "Si", "C", "C", "C", "C", "C", "C", "C", "C", "Si", "Si", "Si", "Si", "Si", "Si", "Si", "Si", "C", "C", "C", "C", "C", "C", "C", "C", "Si", "Si", "Si", "Si", "Si", "Si", "Si", "Si", "C", "C", "C", "C", "C", "C", "C", "C", "Si", "Si", "Si", "Si", "Si", "Si", "Si", "Si", "C", "C", "C", "C", "C", "C", "C", "C", "Si", "Si", "Si", "Si", "Si", "Si", "Si", "Si", "C", "C", "C", "C", "C", "C", "C", "C", "Si", "Si", "Si", "Si", "Si", "Si", "Si", "Si", "Pd", "Pd", "Pd", "Si", "Pd", "Pd", "Ga", "Ga", "Ga", "Pd", "Pd", "Pd", "Pd", "Pd", "Pd", "Ga", "Ga", "Ga", "Pd", "Pd", "Pd", "Pd", "Pd", "Pd", "Ga", "Ga", "Ga", "Pd", "Pd", "Pd", "Pd", "Pd", "Pd", "Ga", "Ga", "Ga", "Pd", "Pd", "Pd", "Pd", "Pd", "Pd", "Ga", "Ga", "Ga", "Pd", "Pd", "Pd", "Pd", "Pd", "Pd", "Ga", "Ga", "Ga", "Pd", "Pd", "Pd", "Pd", "Pd", "Pd"], "cartesian_positions_angstrom": [[-0.581, 2.923, -17.069], [-8.703, 2.997, -17.108], [-4.641, 2.997, -17.047], [-4.593, 0.496, -16.733], [-8.774, 0.438, -16.728], [-0.536, 0.387, -16.564], [-10.774, 2.31, -15.91], [-6.715, 2.278, -15.755], [-2.61, 2.352, -15.662], [-6.649, 4.984, -15.654], [-10.737, 4.795, -15.497], [-2.673, 4.854, -15.422], [-0.413, 3.487, -13.986], [-8.943, 3.344, -13.867], [-4.404, 0.903, -13.779], [-8.032, 0.681, -13.776], [-1.445, 0.827, -13.631], [-10.906, 1.174, -13.581], [-5.918, 3.762, -13.579], [-7.408, 2.482, -12.311], [-1.902, 2.749, -12.279], [-3.031, 5.04, -12.264], [-10.818, 3.048, -12.264], [-6.167, 0.295, -12.257], [-9.541, 5.114, -12.256], [-4.338, 2.734, -12.227], [-12.168, 5.109, -12.218], [-7.672, 2.663, -10.436], [-1.552, 2.657, -10.403], [-9.245, 5.314, -10.402], [-3.078, 5.318, -10.391], [-10.774, 2.673, -10.394], [-6.145, 0.02, -10.389], [-0.012, 5.304, -10.356], [-4.599, 2.665, -10.356], [-9.228, 1.776, -9.813], [-7.69, 4.44, -9.801], [-0.009, 1.772, -9.795], [-4.615, 4.442, -9.756], [-3.072, 1.764, -9.749], [-1.548, 4.423, -9.746], [-6.142, 1.787, -9.749], [-10.773, 4.431, -9.717], [-9.225, 1.776, -7.911], [-7.69, 4.437, -7.905], [-12.306, 1.774, -7.895], [-4.617, 4.442, -7.873], [-1.542, 4.432, -7.866], [-3.073, 1.767, -7.866], [-6.151, 1.78, -7.87], [-10.766, 4.437, -7.852], [-7.692, 0.886, -7.254], [-10.764, 0.893, -7.248], [-9.222, 3.547, -7.248], [-1.534, 0.884, -7.237], [-6.155, 3.555, -7.241], [-3.079, 3.547, -7.234], [-12.306, 3.544, -7.234], [-4.614, 0.887, -7.232], [-12.304, 3.549, -5.347], [-1.535, 0.887, -5.348], [-9.224, 3.549, -5.356], [-10.764, 0.891, -5.355], [-6.154, 3.553, -5.352], [-7.691, 0.886, -5.359], [-3.078, 3.551, -5.346], [-4.615, 0.888, -5.346], [-10.764, 4.439, -4.726], [-12.302, 1.774, -4.721], [-7.69, 4.44, -4.723], [-9.226, 1.775, -4.724], [-4.615, 4.439, -4.721], [-6.154, 1.776, -4.724], [-1.538, 4.438, -4.721], [-3.075, 1.774, -4.721], [-10.765, 4.44, -2.836], [-12.303, 1.776, -2.836], [-7.69, 4.44, -2.836], [-9.227, 1.776, -2.836], [-4.614, 4.44, -2.836], [-6.152, 1.776, -2.836], [-1.538, 4.44, -2.836], [-3.076, 1.776, -2.836], [-9.227, 5.327, -2.205], [-10.765, 2.664, -2.205], [-6.152, 5.327, -2.205], [-7.69, 2.664, -2.205], [-3.076, 5.327, -2.205], [-4.614, 2.664, -2.205], [0.0, 0.0, -2.205], [-1.538, 2.664, -2.205], [-9.227, 5.327, -0.312], [-10.765, 2.664, -0.312], [-6.152, 5.327, -0.312], [-7.69, 2.664, -0.312], [-3.076, 5.327, -0.312], [-4.614, 2.664, -0.312], [0.0, 0.0, -0.312], [-1.538, 2.664, -0.312], [-10.765, 4.44, 0.312], [-12.303, 1.776, 0.312], [-7.69, 4.44, 0.312], [-9.227, 1.776, 0.312], [-4.614, 4.44, 0.312], [-6.152, 1.776, 0.312], [-1.538, 4.44, 0.312], [-3.076, 1.776, 0.312], [-10.765, 4.44, 2.199], [-12.303, 1.776, 2.199], [-7.69, 4.44, 2.199], [-9.227, 1.776, 2.199], [-4.614, 4.44, 2.199], [-6.152, 1.776, 2.199], [-1.538, 4.44, 2.199], [-3.076, 1.776, 2.199], [-12.303, 3.552, 2.83], [-1.538, 0.888, 2.83], [-9.227, 3.552, 2.83], [-10.765, 0.888, 2.83], [-6.152, 3.552, 2.83], [-7.69, 0.888, 2.83], [-3.076, 3.552, 2.83], [-4.614, 0.888, 2.83], [-12.306, 3.552, 4.728], [-1.537, 0.888, 4.727], [-9.226, 3.555, 4.722], [-10.764, 0.89, 4.728], [-6.147, 3.551, 4.728], [-7.688, 0.89, 4.727], [-3.075, 3.552, 4.732], [-4.613, 0.888, 4.727], [-10.768, 4.438, 5.34], [-12.304, 1.776, 5.352], [-7.685, 4.439, 5.34], [-9.227, 1.782, 5.345], [-4.611, 4.443, 5.356], [-6.15, 1.775, 5.352], [-1.539, 4.443, 5.356], [-3.075, 1.773, 5.349], [-7.687, 4.436, 7.227], [-10.766, 4.436, 7.228], [-3.075, 1.771, 7.24], [-9.227, 1.788, 7.239], [-12.305, 1.774, 7.249], [-6.148, 1.775, 7.25], [-4.613, 4.448, 7.254], [-1.538, 4.45, 7.253], [-9.226, 5.328, 7.823], [-4.601, 2.668, 7.861], [-1.549, 2.669, 7.859], [-10.773, 2.669, 7.872], [-7.681, 2.669, 7.871], [-12.291, 5.322, 7.879], [-6.163, 5.322, 7.88], [-3.076, 5.332, 7.902], [-9.227, 0.01, 9.686], [-4.59, 2.673, 9.75], [-1.561, 2.675, 9.748], [-7.675, 2.664, 9.792], [-12.265, 5.311, 9.796], [-10.782, 2.664, 9.794], [-6.191, 5.31, 9.797], [-3.077, 5.319, 9.831], [-0.038, 1.772, 10.376], [-6.114, 1.772, 10.377], [-9.228, 1.757, 10.348], [-10.694, 4.438, 10.437], [-7.761, 4.437, 10.437], [-4.64, 4.438, 10.45], [-1.512, 4.44, 10.449], [-3.074, 1.765, 10.476], [-1.144, 1.651, 12.423], [-5.011, 1.648, 12.427], [-9.224, 4.422, 12.541], [-9.222, 1.956, 12.672], [-5.03, 4.268, 12.771], [-1.118, 4.272, 12.772], [-7.067, 0.228, 13.48], [-11.38, 0.225, 13.479], [-3.074, 0.205, 13.628], [-11.212, 2.79, 13.85], [-7.238, 2.797, 13.855], [-3.075, 2.741, 14.086], [-9.224, 0.9, 14.858], [-1.011, 0.923, 15.096], [-5.138, 0.925, 15.097], [-0.993, 3.437, 15.391], [-5.152, 3.438, 15.397], [-9.225, 3.425, 15.371], [-3.074, 4.698, 16.172], [-7.207, 4.722, 16.106], [-11.244, 4.722, 16.106], [-3.076, 2.027, 16.818], [-7.195, 2.052, 16.739], [-11.255, 2.05, 16.731], [-5.144, 0.79, 17.641], [-9.224, 0.781, 17.562], [-1.004, 0.788, 17.639], [-5.138, 3.586, 17.937], [-9.222, 3.583, 17.926], [-1.01, 3.585, 17.93], [-3.076, 0.027, 18.967], [-7.188, 0.028, 18.95], [-11.261, 0.026, 18.948], [-3.074, 2.835, 19.281], [-7.179, 2.825, 19.279], [-11.265, 2.817, 19.257], [-5.133, 1.571, 20.118], [-9.222, 1.567, 20.104], [-1.017, 1.576, 20.112], [-5.137, 4.233, 20.731], [-9.217, 4.232, 20.713], [-1.022, 4.24, 20.712], [-3.083, 0.172, 21.536], [-7.176, 0.157, 21.552], [-11.267, 0.166, 21.541], [-3.084, 2.698, 21.839], [-7.174, 2.688, 21.873], [-11.27, 2.697, 21.835], [-5.136, 0.899, 22.907], [-9.213, 0.888, 22.909], [-1.027, 0.899, 22.89], [-5.137, 3.408, 23.295], [-9.214, 3.439, 23.228], [-1.028, 3.428, 23.222], [-3.091, 4.674, 24.009], [-7.151, 4.688, 24.093], [-11.284, 4.676, 24.055], [-3.105, 2.022, 24.572], [-7.182, 2.025, 24.655], [-11.254, 2.014, 24.556]]}, "structure_relaxed_in_r2scan": {"lattice_angstrom": [[0.0, 5.327, 0.0], [-12.303, 0.0, 0.0], [-4.607, -2.253, 42.589]], "species": ["Ga", "Ga", "Ga", "Pd", "Pd", "Pd", "Pd", "Pd", "Pd", "Ga", "Ga", "Ga", "Pd", "Pd", "Pd", "Pd", "Pd", "Pd", "Pd", "Si", "Si", "Si", "Si", "Si", "Si", "Si", "Si", "C", "C", "C", "C", "C", "C", "C", "C", "Si", "Si", "Si", "Si", "Si", "Si", "Si", "Si", "C", "C", "C", "C", "C", "C", "C", "C", "Si", "Si", "Si", "Si", "Si", "Si", "Si", "Si", "C", "C", "C", "C", "C", "C", "C", "C", "Si", "Si", "Si", "Si", "Si", "Si", "Si", "Si", "C", "C", "C", "C", "C", "C", "C", "C", "Si", "Si", "Si", "Si", "Si", "Si", "Si", "Si", "C", "C", "C", "C", "C", "C", "C", "C", "Si", "Si", "Si", "Si", "Si", "Si", "Si", "Si", "C", "C", "C", "C", "C", "C", "C", "C", "Si", "Si", "Si", "Si", "Si", "Si", "Si", "Si", "C", "C", "C", "C", "C", "C", "C", "C", "Si", "Si", "Si", "Si", "Si", "Si", "Si", "Si", "C", "C", "C", "C", "C", "C", "C", "C", "Si", "Si", "Si", "Si", "Si", "Si", "Si", "Si", "C", "C", "C", "C", "C", "C", "C", "C", "Si", "Si", "Si", "Si", "Si", "Si", "Si", "Si", "Pd", "Pd", "Pd", "Si", "Pd", "Pd", "Ga", "Ga", "Ga", "Pd", "Pd", "Pd", "Pd", "Pd", "Pd", "Ga", "Ga", "Ga", "Pd", "Pd", "Pd", "Pd", "Pd", "Pd", "Ga", "Ga", "Ga", "Pd", "Pd", "Pd", "Pd", "Pd", "Pd", "Ga", "Ga", "Ga", "Pd", "Pd", "Pd", "Pd", "Pd", "Pd", "Ga", "Ga", "Ga", "Pd", "Pd", "Pd", "Pd", "Pd", "Pd", "Ga", "Ga", "Ga", "Pd", "Pd", "Pd", "Pd", "Pd", "Pd"], "cartesian_positions_angstrom": [[-0.547, 2.946, -17.111], [-8.695, 3.017, -17.135], [-4.622, 3.023, -17.018], [-4.564, 0.538, -16.713], [-8.776, 0.482, -16.744], [-0.494, 0.436, -16.608], [-10.758, 2.329, -15.93], [-6.724, 2.315, -15.772], [-2.533, 2.366, -15.704], [-6.652, 5.059, -15.654], [-10.728, 4.794, -15.48], [-2.595, 4.895, -15.445], [-0.386, 3.499, -13.953], [-8.907, 3.366, -13.83], [-4.309, 0.833, -13.793], [-7.99, 0.714, -13.744], [-1.384, 0.857, -13.619], [-10.864, 1.218, -13.596], [-5.939, 3.84, -13.598], [-7.351, 2.505, -12.28], [-1.986, 2.764, -12.313], [-2.971, 5.027, -12.262], [-10.801, 3.066, -12.263], [-6.106, 0.36, -12.23], [-9.528, 5.131, -12.251], [-4.558, 2.608, -12.208], [-12.095, 5.122, -12.222], [-7.672, 2.662, -10.417], [-1.575, 2.652, -10.429], [-9.244, 5.309, -10.394], [-3.081, 5.306, -10.391], [-10.778, 2.671, -10.401], [-6.143, 0.018, -10.374], [-0.009, 5.295, -10.364], [-4.618, 2.651, -10.33], [-9.232, 1.773, -9.813], [-7.689, 4.439, -9.795], [-0.022, 1.767, -9.818], [-4.62, 4.432, -9.752], [-3.081, 1.755, -9.752], [-1.549, 4.415, -9.754], [-6.154, 1.778, -9.717], [-10.773, 4.427, -9.716], [-9.23, 1.774, -7.905], [-7.692, 4.436, -7.894], [-12.313, 1.772, -7.905], [-4.618, 4.438, -7.866], [-1.544, 4.427, -7.871], [-3.078, 1.762, -7.867], [-6.158, 1.775, -7.847], [-10.768, 4.433, -7.85], [-7.7, 0.882, -7.248], [-10.771, 0.891, -7.256], [-9.225, 3.544, -7.248], [-1.537, 0.88, -7.245], [-6.158, 3.554, -7.236], [-3.081, 3.542, -7.238], [-12.31, 3.539, -7.242], [-4.617, 0.882, -7.23], [-12.306, 3.545, -5.35], [-1.537, 0.883, -5.351], [-9.226, 3.546, -5.352], [-10.768, 0.889, -5.358], [-6.155, 3.552, -5.346], [-7.696, 0.883, -5.352], [-3.078, 3.548, -5.346], [-4.615, 0.885, -5.342], [-10.766, 4.437, -4.729], [-12.304, 1.772, -4.723], [-7.693, 4.437, -4.722], [-9.231, 1.773, -4.724], [-4.616, 4.437, -4.72], [-6.156, 1.774, -4.724], [-1.539, 4.436, -4.723], [-3.076, 1.772, -4.722], [-10.765, 4.44, -2.836], [-12.303, 1.776, -2.836], [-7.69, 4.44, -2.836], [-9.227, 1.776, -2.836], [-4.614, 4.44, -2.836], [-6.152, 1.776, -2.836], [-1.538, 4.44, -2.836], [-3.076, 1.776, -2.836], [-9.227, 5.327, -2.205], [-10.765, 2.664, -2.205], [-6.152, 5.327, -2.205], [-7.69, 2.664, -2.205], [-3.076, 5.327, -2.205], [-4.614, 2.664, -2.205], [0.0, 0.0, -2.205], [-1.538, 2.664, -2.205], [-9.227, 5.327, -0.312], [-10.765, 2.664, -0.312], [-6.152, 5.327, -0.312], [-7.69, 2.664, -0.312], [-3.076, 5.327, -0.312], [-4.614, 2.664, -0.312], [0.0, 0.0, -0.312], [-1.538, 2.664, -0.312], [-10.765, 4.44, 0.312], [-12.303, 1.776, 0.312], [-7.69, 4.44, 0.312], [-9.227, 1.776, 0.312], [-4.614, 4.44, 0.312], [-6.152, 1.776, 0.312], [-1.538, 4.44, 0.312], [-3.076, 1.776, 0.312], [-10.765, 4.44, 2.199], [-12.303, 1.776, 2.199], [-7.69, 4.44, 2.199], [-9.227, 1.776, 2.199], [-4.614, 4.44, 2.199], [-6.152, 1.776, 2.199], [-1.538, 4.44, 2.199], [-3.076, 1.776, 2.199], [-12.303, 3.552, 2.83], [-1.538, 0.888, 2.83], [-9.227, 3.552, 2.83], [-10.765, 0.888, 2.83], [-6.152, 3.552, 2.83], [-7.69, 0.888, 2.83], [-3.076, 3.552, 2.83], [-4.614, 0.888, 2.83], [-12.308, 3.553, 4.725], [-1.538, 0.89, 4.726], [-9.227, 3.56, 4.714], [-10.766, 0.894, 4.723], [-6.147, 3.553, 4.725], [-7.689, 0.894, 4.723], [-3.076, 3.553, 4.734], [-4.613, 0.89, 4.727], [-10.769, 4.442, 5.337], [-12.305, 1.777, 5.354], [-7.685, 4.442, 5.337], [-9.227, 1.79, 5.339], [-4.613, 4.445, 5.361], [-6.15, 1.777, 5.354], [-1.539, 4.445, 5.36], [-3.076, 1.774, 5.356], [-7.688, 4.443, 7.217], [-10.766, 4.443, 7.216], [-3.075, 1.772, 7.247], [-9.227, 1.8, 7.222], [-12.305, 1.778, 7.249], [-6.148, 1.778, 7.25], [-4.615, 4.45, 7.26], [-1.536, 4.451, 7.258], [-9.227, 5.342, 7.809], [-4.603, 2.67, 7.869], [-1.547, 2.671, 7.867], [-10.77, 2.678, 7.868], [-7.684, 2.678, 7.868], [-12.285, 5.325, 7.884], [-6.169, 5.325, 7.885], [-3.076, 5.331, 7.916], [-9.228, 0.031, 9.657], [-4.596, 2.69, 9.765], [-1.554, 2.692, 9.762], [-7.682, 2.679, 9.781], [-12.252, 5.321, 9.802], [-10.771, 2.679, 9.782], [-6.202, 5.319, 9.803], [-3.075, 5.331, 9.837], [-0.016, 1.784, 10.36], [-6.135, 1.783, 10.36], [-9.227, 1.766, 10.336], [-10.67, 4.451, 10.436], [-7.785, 4.451, 10.436], [-4.645, 4.458, 10.475], [-1.505, 4.458, 10.474], [-3.072, 1.781, 10.472], [-1.156, 1.634, 12.381], [-5.0, 1.635, 12.383], [-9.228, 4.406, 12.542], [-9.228, 1.951, 12.646], [-5.034, 4.251, 12.804], [-1.117, 4.251, 12.802], [-7.087, 0.189, 13.45], [-11.368, 0.186, 13.451], [-3.076, 0.177, 13.636], [-11.227, 2.735, 13.81], [-7.228, 2.738, 13.807], [-3.077, 2.698, 14.047], [-9.226, 0.906, 14.821], [-1.001, 0.908, 15.067], [-5.151, 0.909, 15.066], [-0.986, 3.406, 15.399], [-5.167, 3.404, 15.403], [-9.226, 3.372, 15.373], [-3.077, 4.684, 16.133], [-7.231, 4.71, 16.038], [-11.222, 4.71, 16.037], [-3.076, 2.018, 16.775], [-7.19, 2.035, 16.737], [-11.263, 2.035, 16.733], [-5.139, 0.758, 17.62], [-9.226, 0.739, 17.528], [-1.013, 0.761, 17.621], [-5.141, 3.583, 17.932], [-9.224, 3.573, 17.925], [-1.011, 3.587, 17.925], [-3.078, 0.006, 18.95], [-7.194, 0.008, 18.923], [-11.258, 0.009, 18.921], [-3.075, 2.833, 19.248], [-7.183, 2.837, 19.269], [-11.27, 2.834, 19.253], [-5.142, 1.573, 20.082], [-9.224, 1.573, 20.073], [-1.013, 1.572, 20.078], [-5.146, 4.239, 20.759], [-9.22, 4.238, 20.754], [-1.005, 4.238, 20.742], [-3.076, 0.18, 21.51], [-7.184, 0.19, 21.521], [-11.264, 0.188, 21.518], [-3.082, 2.68, 21.811], [-7.18, 2.679, 21.873], [-11.264, 2.677, 21.843], [-5.137, 0.9, 22.897], [-9.214, 0.892, 22.934], [-1.022, 0.904, 22.889], [-5.123, 3.377, 23.285], [-9.217, 3.407, 23.252], [-1.034, 3.396, 23.227], [-3.086, 4.669, 23.974], [-7.147, 4.667, 24.062], [-11.287, 4.667, 24.03], [-3.103, 2.02, 24.591], [-7.176, 2.01, 24.682], [-11.248, 2.011, 24.606]]}}, {"contact_face": "(011)", "contact_strains_percent": [5.0, -3.9], "area_angstrom2": 49.2, "formula": "C54Ga16Pd36Si60", "electron_barrier_eV": 1.41, "hole_barrier_eV": 1.73, "interface_energy_J_per_m2": 1.53, "rough_electron_barrier_at_the_opposite_face_eV": 1.33, "k_mesh": [6, 4, 1], "largest_force_eV_per_angstrom": 0.113, "relaxation_settled": true, "thickest_mixed_layer_angstrom": 0.0, "contact_atoms": 52, "contact_atoms_over_3.6_angstrom_from_the_semiconductors": 36, "structure_from_the_learned_potential": {"lattice_angstrom": [[0.0, 5.327, 0.0], [-9.227, 0.0, 0.0], [-0.917, 0.719, 40.342]], "species": ["Pd", "Pd", "Ga", "Ga", "Ga", "Ga", "Pd", "Pd", "Pd", "Pd", "Pd", "Pd", "Si", "Si", "Si", "Si", "Si", "Si", "C", "C", "C", "C", "C", "C", "Si", "Si", "Si", "Si", "Si", "Si", "C", "C", "C", "C", "C", "C", "Si", "Si", "Si", "Si", "Si", "Si", "C", "C", "C", "C", "C", "C", "Si", "Si", "Si", "Si", "Si", "Si", "C", "C", "C", "C", "C", "C", "Si", "Si", "Si", "Si", "Si", "Si", "C", "C", "C", "C", "C", "C", "Si", "Si", "Si", "Si", "Si", "Si", "C", "C", "C", "C", "C", "C", "Si", "Si", "Si", "Si", "Si", "Si", "C", "C", "C", "C", "C", "C", "Si", "Si", "Si", "Si", "Si", "Si", "C", "C", "C", "C", "C", "C", "Si", "Si", "Si", "Si", "Si", "Si", "C", "C", "C", "C", "C", "C", "Si", "Si", "Si", "Si", "Si", "Si", "Pd", "Pd", "Pd", "Pd", "Pd", "Pd", "Ga", "Ga", "Ga", "Ga", "Pd", "Pd", "Pd", "Pd", "Pd", "Pd", "Pd", "Pd", "Ga", "Ga", "Ga", "Ga", "Pd", "Pd", "Pd", "Pd", "Pd", "Pd", "Pd", "Pd", "Ga", "Ga", "Ga", "Ga", "Pd", "Pd", "Pd", "Pd", "Pd", "Pd"], "cartesian_positions_angstrom": [[-2.62, 3.669, -16.266], [-7.246, 2.879, -16.224], [-6.901, 0.379, -16.065], [-2.192, 0.919, -16.02], [-0.238, 3.506, -15.26], [-4.856, 3.075, -15.272], [-4.509, 0.205, -15.038], [-9.169, 1.35, -13.882], [-7.274, 4.463, -13.828], [-1.914, 4.654, -13.741], [-2.945, 2.026, -13.666], [-6.323, 1.814, -13.647], [-9.2, 4.929, -12.29], [-1.238, 2.798, -12.281], [-4.676, 2.908, -12.274], [-7.973, 2.756, -12.259], [-3.461, 0.094, -12.233], [-5.778, 5.28, -12.224], [-9.223, 5.312, -10.425], [-1.532, 2.655, -10.408], [-7.695, 2.65, -10.393], [-4.619, 2.678, -10.386], [-3.089, 0.006, -10.376], [-6.145, 5.32, -10.367], [-1.543, 4.438, -9.784], [-3.077, 1.786, -9.78], [-6.153, 1.775, -9.775], [-9.23, 1.757, -9.776], [-7.686, 4.432, -9.769], [-4.614, 4.44, -9.713], [-1.54, 4.436, -7.892], [-3.075, 1.781, -7.887], [-9.229, 1.763, -7.889], [-6.153, 1.778, -7.884], [-7.69, 4.435, -7.883], [-4.613, 4.44, -7.847], [-9.229, 3.545, -7.252], [-1.54, 0.884, -7.247], [-7.688, 0.884, -7.245], [-4.613, 0.894, -7.237], [-3.072, 3.55, -7.235], [-6.154, 3.549, -7.233], [-9.228, 3.549, -5.358], [-1.538, 0.886, -5.354], [-6.153, 3.551, -5.346], [-7.689, 0.887, -5.352], [-3.073, 3.551, -5.347], [-4.613, 0.891, -5.347], [-7.692, 4.438, -4.723], [-9.228, 1.774, -4.725], [-4.613, 4.44, -4.723], [-6.152, 1.775, -4.721], [-1.536, 4.438, -4.723], [-3.074, 1.776, -4.721], [-7.69, 4.44, -2.836], [-9.227, 1.776, -2.836], [-4.614, 4.44, -2.836], [-6.152, 1.776, -2.836], [-1.538, 4.44, -2.836], [-3.076, 1.776, -2.836], [-6.152, 5.327, -2.205], [-7.69, 2.664, -2.205], [-3.076, 5.327, -2.205], [-4.614, 2.664, -2.205], [0.0, 0.0, -2.205], [-1.538, 2.664, -2.205], [-6.152, 5.327, -0.312], [-7.69, 2.664, -0.312], [-3.076, 5.327, -0.312], [-4.614, 2.664, -0.312], [0.0, 0.0, -0.312], [-1.538, 2.664, -0.312], [-7.69, 4.44, 0.312], [-9.227, 1.776, 0.312], [-4.614, 4.44, 0.312], [-6.152, 1.776, 0.312], [-1.538, 4.44, 0.312], [-3.076, 1.776, 0.312], [-7.69, 4.44, 2.199], [-9.227, 1.776, 2.199], [-4.614, 4.44, 2.199], [-6.152, 1.776, 2.199], [-1.538, 4.44, 2.199], [-3.076, 1.776, 2.199], [-9.227, 3.552, 2.83], [-1.538, 0.888, 2.83], [-6.152, 3.552, 2.83], [-7.69, 0.888, 2.83], [-3.076, 3.552, 2.83], [-4.614, 0.888, 2.83], [-9.226, 3.549, 4.733], [-1.534, 0.886, 4.73], [-6.152, 3.556, 4.728], [-7.692, 0.889, 4.73], [-3.075, 3.554, 4.728], [-4.614, 0.893, 4.723], [-7.69, 4.441, 5.351], [-9.228, 1.774, 5.36], [-4.614, 4.449, 5.342], [-6.155, 1.778, 5.34], [-1.536, 4.437, 5.352], [-3.072, 1.776, 5.339], [-3.071, 1.776, 7.229], [-6.154, 1.779, 7.233], [-4.614, 4.456, 7.237], [-7.69, 4.439, 7.25], [-1.533, 4.433, 7.25], [-9.227, 1.77, 7.267], [-4.61, 2.673, 7.817], [-7.684, 2.667, 7.873], [-3.065, 5.333, 7.861], [-6.16, 0.009, 7.872], [-9.226, 5.313, 7.888], [-1.546, 2.659, 7.882], [-4.605, 2.69, 9.686], [-3.057, 5.336, 9.774], [-9.226, 5.296, 9.788], [-7.675, 2.667, 9.798], [-6.165, 0.027, 9.799], [-1.562, 2.642, 9.81], [-4.616, 4.476, 10.361], [-0.01, 1.758, 10.379], [-6.112, 1.812, 10.387], [-3.126, 1.785, 10.43], [-7.662, 4.428, 10.521], [-1.568, 4.399, 10.495], [-4.714, 2.846, 12.165], [-9.285, 5.239, 12.212], [-8.603, 2.548, 12.504], [-4.051, 0.261, 12.444], [-2.134, 3.65, 13.01], [-6.743, 4.463, 13.129], [-1.77, 1.219, 13.474], [-6.397, 1.564, 13.483], [-9.054, 3.886, 14.535], [-4.381, 4.261, 14.496], [-3.962, 1.821, 14.711], [-8.599, 0.987, 14.746], [-2.083, 5.124, 15.597], [-6.696, 2.983, 15.611], [-1.448, 2.486, 15.871], [-6.03, 0.299, 15.849], [-4.101, 3.618, 16.931], [-8.715, 4.502, 16.952], [-3.767, 1.068, 17.101], [-8.381, 1.727, 17.122], [-1.734, 3.765, 18.051], [-6.342, 4.361, 18.032], [-1.41, 0.957, 18.221], [-6.021, 1.825, 18.208], [-4.074, 5.142, 19.273], [-8.708, 2.968, 19.279], [-3.437, 2.473, 19.474], [-8.051, 0.307, 19.49], [-6.135, 3.62, 20.454], [-1.491, 4.505, 20.486], [-5.785, 1.107, 20.645], [-1.176, 1.68, 20.664], [-3.744, 3.762, 21.61], [-8.38, 4.36, 21.663], [-3.389, 0.944, 21.848], [-8.04, 1.843, 21.837], [-6.116, 5.13, 22.784], [-1.478, 2.971, 22.831], [-5.45, 2.459, 22.966], [-0.82, 0.364, 23.127]]}, "structure_relaxed_in_r2scan": {"lattice_angstrom": [[0.0, 5.327, 0.0], [-9.227, 0.0, 0.0], [-0.889, 0.766, 40.357]], "species": ["Pd", "Pd", "Ga", "Ga", "Ga", "Ga", "Pd", "Pd", "Pd", "Pd", "Pd", "Pd", "Si", "Si", "Si", "Si", "Si", "Si", "C", "C", "C", "C", "C", "C", "Si", "Si", "Si", "Si", "Si", "Si", "C", "C", "C", "C", "C", "C", "Si", "Si", "Si", "Si", "Si", "Si", "C", "C", "C", "C", "C", "C", "Si", "Si", "Si", "Si", "Si", "Si", "C", "C", "C", "C", "C", "C", "Si", "Si", "Si", "Si", "Si", "Si", "C", "C", "C", "C", "C", "C", "Si", "Si", "Si", "Si", "Si", "Si", "C", "C", "C", "C", "C", "C", "Si", "Si", "Si", "Si", "Si", "Si", "C", "C", "C", "C", "C", "C", "Si", "Si", "Si", "Si", "Si", "Si", "C", "C", "C", "C", "C", "C", "Si", "Si", "Si", "Si", "Si", "Si", "C", "C", "C", "C", "C", "C", "Si", "Si", "Si", "Si", "Si", "Si", "Pd", "Pd", "Pd", "Pd", "Pd", "Pd", "Ga", "Ga", "Ga", "Ga", "Pd", "Pd", "Pd", "Pd", "Pd", "Pd", "Pd", "Pd", "Ga", "Ga", "Ga", "Ga", "Pd", "Pd", "Pd", "Pd", "Pd", "Pd", "Pd", "Pd", "Ga", "Ga", "Ga", "Ga", "Pd", "Pd", "Pd", "Pd", "Pd", "Pd"], "cartesian_positions_angstrom": [[-2.633, 3.674, -16.28], [-7.279, 2.84, -16.215], [-6.91, 0.358, -16.085], [-2.26, 0.879, -16.058], [-0.268, 3.478, -15.274], [-4.874, 3.064, -15.298], [-4.54, 0.178, -15.038], [-9.167, 1.378, -13.833], [-7.26, 4.474, -13.812], [-1.924, 4.684, -13.74], [-2.921, 2.046, -13.701], [-6.335, 1.824, -13.641], [-9.206, 4.929, -12.287], [-1.246, 2.828, -12.275], [-4.656, 2.818, -12.265], [-7.979, 2.779, -12.254], [-3.445, 0.16, -12.227], [-5.77, 5.31, -12.221], [-9.215, 5.313, -10.415], [-1.528, 2.663, -10.402], [-7.694, 2.656, -10.389], [-4.612, 2.681, -10.375], [-3.081, 0.014, -10.372], [-6.14, 5.318, -10.365], [-1.534, 4.443, -9.781], [-3.069, 1.789, -9.774], [-6.152, 1.776, -9.779], [-9.226, 1.762, -9.775], [-7.683, 4.434, -9.766], [-4.608, 4.448, -9.718], [-1.536, 4.441, -7.884], [-3.072, 1.782, -7.878], [-9.226, 1.768, -7.882], [-6.15, 1.776, -7.88], [-7.686, 4.437, -7.875], [-4.609, 4.44, -7.847], [-9.226, 3.548, -7.252], [-1.537, 0.887, -7.248], [-7.687, 0.885, -7.248], [-4.611, 0.894, -7.242], [-3.068, 3.552, -7.238], [-6.152, 3.548, -7.239], [-9.227, 3.55, -5.353], [-1.537, 0.886, -5.35], [-6.152, 3.55, -5.345], [-7.688, 0.887, -5.351], [-3.072, 3.552, -5.345], [-4.613, 0.891, -5.347], [-7.69, 4.438, -4.726], [-9.227, 1.775, -4.727], [-4.613, 4.44, -4.726], [-6.152, 1.776, -4.724], [-1.536, 4.439, -4.725], [-3.074, 1.776, -4.724], [-7.69, 4.44, -2.836], [-9.227, 1.776, -2.836], [-4.614, 4.44, -2.836], [-6.152, 1.776, -2.836], [-1.538, 4.44, -2.836], [-3.076, 1.776, -2.836], [-6.152, 5.327, -2.205], [-7.69, 2.664, -2.205], [-3.076, 5.327, -2.205], [-4.614, 2.664, -2.205], [0.0, 0.0, -2.205], [-1.538, 2.664, -2.205], [-6.152, 5.327, -0.312], [-7.69, 2.664, -0.312], [-3.076, 5.327, -0.312], [-4.614, 2.664, -0.312], [0.0, 0.0, -0.312], [-1.538, 2.664, -0.312], [-7.69, 4.44, 0.312], [-9.227, 1.776, 0.312], [-4.614, 4.44, 0.312], [-6.152, 1.776, 0.312], [-1.538, 4.44, 0.312], [-3.076, 1.776, 0.312], [-7.69, 4.44, 2.199], [-9.227, 1.776, 2.199], [-4.614, 4.44, 2.199], [-6.152, 1.776, 2.199], [-1.538, 4.44, 2.199], [-3.076, 1.776, 2.199], [-9.227, 3.552, 2.83], [-1.538, 0.888, 2.83], [-6.152, 3.552, 2.83], [-7.69, 0.888, 2.83], [-3.076, 3.552, 2.83], [-4.614, 0.888, 2.83], [-9.226, 3.547, 4.725], [-1.535, 0.885, 4.725], [-6.152, 3.553, 4.722], [-7.691, 0.886, 4.724], [-3.076, 3.553, 4.723], [-4.613, 0.891, 4.718], [-7.69, 4.438, 5.352], [-9.227, 1.773, 5.361], [-4.614, 4.446, 5.346], [-6.152, 1.776, 5.345], [-1.535, 4.435, 5.354], [-3.073, 1.776, 5.344], [-3.074, 1.775, 7.226], [-6.151, 1.78, 7.228], [-4.615, 4.452, 7.231], [-7.691, 4.439, 7.24], [-1.533, 4.429, 7.242], [-9.227, 1.769, 7.257], [-4.609, 2.675, 7.834], [-7.684, 2.667, 7.875], [-3.064, 5.329, 7.863], [-6.161, 0.008, 7.876], [-9.227, 5.312, 7.892], [-1.546, 2.654, 7.891], [-4.6, 2.686, 9.709], [-3.046, 5.318, 9.751], [-9.22, 5.293, 9.784], [-7.667, 2.665, 9.779], [-6.163, 0.02, 9.778], [-1.556, 2.628, 9.802], [-4.613, 4.493, 10.376], [0.002, 1.754, 10.378], [-6.119, 1.799, 10.376], [-3.112, 1.754, 10.431], [-7.654, 4.418, 10.525], [-1.563, 4.385, 10.503], [-4.743, 2.848, 12.157], [-9.309, 5.228, 12.231], [-8.639, 2.54, 12.517], [-4.048, 0.274, 12.448], [-2.149, 3.638, 13.031], [-6.757, 4.467, 13.081], [-1.754, 1.223, 13.491], [-6.417, 1.554, 13.466], [-9.039, 3.896, 14.541], [-4.399, 4.246, 14.486], [-3.956, 1.828, 14.711], [-8.592, 0.982, 14.76], [-2.095, 5.131, 15.597], [-6.702, 2.971, 15.585], [-1.441, 2.496, 15.882], [-6.024, 0.291, 15.852], [-4.102, 3.615, 16.927], [-8.708, 4.503, 16.956], [-3.78, 1.087, 17.095], [-8.397, 1.724, 17.116], [-1.725, 3.768, 18.061], [-6.326, 4.361, 18.032], [-1.411, 0.937, 18.228], [-6.039, 1.848, 18.211], [-4.085, 5.164, 19.266], [-8.713, 2.959, 19.283], [-3.42, 2.491, 19.475], [-8.038, 0.296, 19.489], [-6.125, 3.623, 20.455], [-1.491, 4.513, 20.495], [-5.788, 1.134, 20.65], [-1.179, 1.671, 20.67], [-3.737, 3.775, 21.616], [-8.378, 4.353, 21.668], [-3.393, 0.936, 21.84], [-8.037, 1.858, 21.83], [-6.138, 5.145, 22.776], [-1.502, 2.964, 22.838], [-5.429, 2.477, 22.976], [-0.793, 0.364, 23.14]]}}], "notes_on_the_results": {"notes": ["the search could add or remove atoms at the chemical potentials given, as if from a reservoir, and the interface energy includes what that gained; had the two crystals been their only source, with pure elements left over, the same cells would give 2.27 J/m², or less if those elements reacted in turn"]}, "run_times": ["structure search with the learned potential PET-MAD, 2 runs (166 to 231 atoms): 648 to 1,565 s each on 16 vCPUs (AMD EPYC).", "r²SCAN relaxation in our DFT code, 2 runs (166 to 231 atoms): 233 to 644 s each on 16 vCPUs (AMD EPYC).", "r²SCAN single point in our DFT code (231 atoms): 1,388 s on 16 vCPUs (AMD EPYC).", "r²SCAN single point in our DFT code (166 atoms): 379 s on 16 vCPUs (Intel Xeon)."]}